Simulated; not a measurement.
{"formula": "Na6PdF12", "space_group": "P-1", "property": "refractive index and optical absorption", "method": {"name": "r²SCAN by independent particles, moved to HSE06's gap, without excitons, local fields, phonons or spin–orbit coupling", "program": "dft", "known_error": "We have no test on magnets, and in our tests on 54 other crystals with direct gaps over 1.2 eV, it missed the refractive index measured below the gap by 3% on average."}, "notes": ["The onsets share the error of HSE06's gap. We have no test on such magnets, and in our tests on 44 magnetic insulators of 3d metals HSE06 missed the measured gap by 0.7 eV on average.", "The remaining notes are on the crystal's structure and ground state.", "Where the moments lie on non-metals, the gap in r²SCAN can be far narrower than a hybrid functional's.", "r²SCAN can choose the wrong magnetic order, or give one to a crystal that really has none."], "caution": "Some of these results are doubtful; see the notes after them.", "structure": {"cell": {"a": 6.347, "b": 6.42, "c": 6.508, "alpha": 101.87, "beta": 93.74, "gamma": 99.65}, "sites": [["Na", "2i", 0.1613, 0.2822, 0.6085], ["Na", "2i", 0.3041, 0.6002, 0.1259], ["Na", "2i", 0.3821, 0.8286, 0.7068], ["Pd", "1a", 0, 0, 0], ["F", "2i", 0.0321, 0.9365, 0.7034], ["F", "2i", 0.0432, 0.2964, 0.9763], ["F", "2i", 0.1293, 0.5619, 0.4386], ["F", "2i", 0.3, 0.9966, 0.0506], ["F", "2i", 0.4103, 0.5325, 0.8024], ["F", "2i", 0.4726, 0.1449, 0.5943]], "relaxed_in": "r²SCAN", "starting_structure": "a calculated one from the Alexandria database"}, "values": {"refractive_index_at_long_wavelengths": 1.7, "electronic_permittivity": 2.88, "refractive_index_at_589_nm": 2.31, "refractive_index_at_589_nm_by_polarisation": {"at 40° from c": 1.52, "at 43° from a": 1.68, "at 36° from b": 3.3}, "birefringence_at_long_wavelengths": 0.512, "birefringence_at_589_nm": 1.786, "abbe_number": null, "onset_of_direct_absorption_at_1_per_μm_eV": 2.17, "onset_above_band_gap_eV": 0.01, "onset_of_direct_absorption_at_10_per_μm_eV": 2.31, "direct_absorption_at_589_nm_per_μm": 0, "efficiency_of_an_ideal_solar_cell_0.5_μm_thick_by_direct_absorption_percent": 17.6}, "ground_state": {"method": "r²SCAN", "program": "dft", "energy_above_hull_meV_per_atom": 30, "magnetic_order": "antiferromagnetic", "kind_of_order_is_decided_in_this_method": false}, "notes_on_the_results": {"notes": ["Every transition is moved up by 1.27 eV, which makes the least direct gap 2.17 eV, as in HSE06. That is also its band gap, to within 0.02 eV.", "The transition across r²SCAN's least direct gap is weak: its Kane energy 2|p|²/m is 0.02 eV, as a mean over polarisations. No transition at that point up to 3.0 eV higher has a mean Kane energy of 1 eV.", "Some polarisation reaches 1 per μm at 2.17 eV, and at 2.55 eV all of them do, a spread of 0.38 eV. The first polarisation lies at 45° from b and the last at 43° from a, 76° apart. In between, the strongest absorption falls back to 1.9 per μm, at 2.26 eV.", "Up to 9 eV, the mean ε₂, smoothed by 0.1 eV, has 6 peaks, of which the lowest in energy and the most prominent are 7.2 at 2.4 eV, 1.8 at 4.4 eV, 2.1 at 6.1 eV and 3.5 at 7.3 eV.", "The mean index doesn't rise from 656 nm to 486, where it is 1.99 and 0.18, so it has no Abbe number.", "Sunlight (AM1.5G) offers 11.3 mA/cm² above the band gap of 2.16 eV, of which a film 500 nm thick on a mirror, with no reflection at its front, absorbs 10.3. With only the radiative loss of a perfect absorber with that gap, a film's efficiency would be 17.6%. That is as uncertain as the absorption near the edge.", "The shift exceeds the gap that it corrects, so the strength of the absorption near the edge is uncertain. Where that absorption is strong, the index is uncertain too, even at long wavelengths. In a magnet one shift for all transitions is crude, and those within an ion's own shell, which colour many such crystals, are missing.", "The remaining notes are on the crystal's structure and ground state.", "The crystal's relaxation began in space group R-3 with 19 atoms in the primitive cell, and didn't keep that symmetry.", "The magnetic order is undecided, since the lowest states are too close to rank with confidence.", "Against the structure on which the magnetic orders were first compared, the lowest one's relaxation strains the crystal by up to 5.7% and shifts atoms by up to 0.24 Å."]}, "run_times": {"this_property": ["HSE06 single point with band energies (38 atoms, 18 k-points, bands at 6 k-points, spin-polarised): 91 s on 32 vCPUs (Intel Xeon).", "r²SCAN single point with independent-particle optics (38 atoms, 6×6×6 k-mesh, 277 bands, k·p interpolation between the k-points, spin-polarised): 2.6 min on 16 vCPUs (AMD EPYC).", "r²SCAN single point with independent-particle optics (38 atoms, 6×6×6 k-mesh, 1 k-point for the optics, 58 empty bands, spin-polarised): 77 s on 16 vCPUs (AMD EPYC).", "Together these used 1.8 vCPU-hours."]}}